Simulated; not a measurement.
{"material": "amorphous Si₇₅Ca₂₅ oxide", "nominal_atomic_percent": {"Ca": 9.09, "O": 63.64, "Si": 27.27}, "how_its_cells_were_made": "The learned potential PET-MAD-S 1.6 cooled 6 melts of about 99 atoms (starting temperature 4000 to 4400 K) at 88 to 98 K/ps, with its pressure corrected to DFT's, to 45% of their starting temperature, and then to 300 K in a few ps. VASP, in r²SCAN+rVV10 without spin, then relaxed each glass's atoms and volume at 0 K. Springs kept the hot anions from pairing. So fast a quench leaves more disorder than a real glass has, and the composition may really crystallise or unmix.", "cell": "Number 5 of 6. One cell's values scatter about the glass's.", "atoms_in_the_cell": {"Ca": 9, "O": 63, "Si": 27}, "structure": {"method": "A learned potential's quench, last relaxed in r²SCAN+rVV10 by our DFT code.", "cubic_cell_side_angstrom": 10.891, "positions_angstrom": {"Ca": [[7.17, 2.81, 5.25], [7.72, 9.46, 6.25], [4.85, 5.23, 9.48], [0.83, 8.42, 9.8], [1.05, 4.41, 9.06], [3.55, 9.64, 5.48], [9.9, 3.92, 5.43], [5.83, 1.07, 2.74], [5.14, 8.9, 0.47]], "O": [[10.44, 10.65, 3.68], [3.66, 4.23, 2.22], [4.75, 1.59, 9.75], [5.16, 7.43, 9.32], [7.33, 3.97, 9.64], [5.57, 5.98, 2.61], [5.98, 5.48, 6.95], [4.7, 0.21, 1.07], [1.95, 6.73, 2.59], [2.53, 2.04, 5.76], [7.46, 2.54, 1.17], [3.5, 5.37, 7.32], [8.62, 1.05, 10.14], [8.43, 3.2, 7.26], [4.72, 0.93, 4.71], [1.83, 9.36, 3.54], [8.03, 0.64, 5.11], [1.33, 10.06, 5.87], [9.34, 5.41, 8.52], [0.4, 1.22, 10.27], [10.15, 9.37, 0.11], [4.39, 0.93, 7.23], [1.85, 6.83, 5.87], [4.79, 9.94, 9.09], [6.44, 7.23, 4.94], [1.59, 6.52, 8.63], [1.25, 4.25, 1.66], [5.91, 3.29, 3.25], [8.36, 4.89, 1.02], [3.84, 7.94, 3.88], [9.99, 9.61, 5.85], [7.9, 4.99, 5.22], [5.59, 9.0, 6.86], [10.55, 6.21, 1.47], [8.26, 0.7, 2.55], [0.89, 10.36, 8.33], [8.32, 7.07, 2.54], [1.92, 1.96, 8.34], [8.13, 9.35, 3.83], [2.91, 2.21, 0.79], [10.29, 6.16, 6.26], [2.9, 4.52, 10.47], [9.87, 3.27, 9.62], [9.98, 2.3, 1.22], [6.8, 0.61, 8.27], [5.72, 4.37, 0.7], [7.61, 9.22, 1.18], [0.08, 1.3, 6.54], [10.14, 7.98, 8.33], [4.46, 5.7, 4.8], [3.34, 8.13, 7.52], [2.66, 0.1, 10.17], [10.88, 7.93, 4.31], [8.03, 7.13, 6.94], [5.92, 8.34, 2.8], [8.93, 2.99, 3.59], [8.6, 7.22, 10.81], [0.82, 3.79, 6.87], [7.81, 9.5, 9.58], [0.35, 5.37, 4.01], [3.15, 8.55, 1.26], [4.81, 3.32, 6.1], [9.3, 10.79, 7.82]], "Si": [[5.23, 7.02, 3.83], [0.42, 9.53, 4.56], [8.96, 6.36, 1.24], [8.84, 10.85, 3.91], [4.63, 4.96, 6.18], [1.32, 2.29, 6.82], [4.85, 8.53, 8.18], [9.51, 6.76, 7.59], [8.2, 0.06, 8.94], [8.72, 2.24, 2.23], [0.43, 6.63, 5.11], [5.25, 4.42, 2.36], [7.15, 6.16, 5.95], [4.12, 1.82, 5.88], [3.76, 1.03, 0.08], [8.68, 3.92, 8.63], [8.68, 8.87, 10.83], [2.5, 6.73, 7.35], [1.48, 0.67, 9.24], [2.65, 8.2, 2.72], [7.25, 3.93, 0.38], [9.91, 1.91, 10.56], [5.21, 0.55, 8.58], [2.7, 3.81, 1.01], [7.51, 8.46, 2.63], [0.82, 5.61, 2.43], [10.8, 10.56, 6.93]]}}, "density": {"method": "The volume that VASP's r²SCAN+rVV10 gave after the learned potential's quench.", "known_error": "It was 4% from the measured density (root mean square) in 45 oxide glasses and dense films.", "g_per_cm3": 2.73}, "thermal_conductivity": {"method": "Calculated by the harmonic theory of Allen and Feldman, in r²SCAN+rVV10 without spin, by our plane-wave PAW DFT code. That relaxed the cell's atoms again at its volume, to 0.003 eV/Å, and found its force constants by perturbation theory, at 500 eV and Γ. They were interpolated to 4×4×4 wavevectors, with the long-ranged forces of the Born charges. A mode's diffusivity sums its couplings to the others by the heat flux, and we gave that sum's delta function a Gaussian's standard deviation of 1.4 meV, which is four spacings of the lower half of the modes. The modes have Bose–Einstein statistics, and the structure is frozen at every temperature. Anharmonicity, the long free paths of sound waves, any electrons' heat and a film's interfaces are left out.", "known_error": "It usually reads low, and it failed its check on films. For about 55 bulk oxide glasses at room temperature, it gave a median 0.8 of the measured value, and 0.65 to 1.1 for eight in ten. About a quarter of those were measured as diffusivities, which we multiplied by our own heat capacities. For 19 oxide and nitride films the median was 0.8 too, but that range was 0.5 to 1.6, and it predicted the changes between one laboratory's films no better than assuming none. In–Zn and In–Ga–Zn oxides read 0.45 to 0.75, and no oxide of Hf or Zr could be checked. Other temperatures are nearly unchecked, and the cold values can be much lower still, as Si₃N₄'s was at 100 K.", "at_300_k_w_per_m_k": 0.925, "along_x_y_and_z_at_300_k_w_per_m_k": [1.04, 0.896, 0.842], "by_temperature_w_per_m_k": {"100 K": 0.461, "150 K": 0.642, "200 K": 0.767, "250 K": 0.857, "300 K": 0.925, "400 K": 1.02, "500 K": 1.08, "600 K": 1.12}}, "dielectric_response": {"method": "Perturbation theory in r²SCAN+rVV10 by our DFT code, on a shifted 2×2×2 mesh, with the ions' part from the harmonic modes at Γ. One soft mode can dominate that part in a cell.", "known_error": "These weren't themselves checked against measurements. In 356 oxide cells both constants were a median 2% above those of a method in VASP, whose static constant erred by about 25% against measured oxides. That one was 1.6 to 1.8 times too high for five of nine films with much La or Zr, and only 0.4 to 0.6 of the four highest measured constants, those of Nb₂O₅, SrTa₂O₆, LaLuO₃ and a bismuth borate.", "electronic_dielectric_constant": 2.55, "static_dielectric_constant": 6.66, "mean_born_charges_e": {"Ca": 2.39, "O": -1.72, "Si": 3.21}}, "run_times": ["r²SCAN+rVV10 relaxation, perturbation theory with a field and Allen–Feldman sums in our DFT code (99 atoms): 433 s on 16 vCPUs (AMD EPYC)."]}